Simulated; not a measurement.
{"formula": "Ca5Si2N6", "space_group": "C2/c", "property": "band gap", "method": {"name": "HSE06, without phonons or spin–orbit coupling, but for the values that name the coupling", "program": "dft", "known_error": "In our tests on 150 semiconductors to which it gave 1 to 4 eV, HSE06 missed the measured gap by 0.3 eV on average, and was up to about 1 eV too narrow in ionic ones."}, "notes": ["Coordinates of k are in the reciprocal axes of the conventional cell."], "structure": {"cell": {"a": 9.788, "b": 6.029, "c": 12.696, "beta": 100.24}, "sites": [["Ca", "4e", 0, 0.119, 0.25], ["Ca", "8f", 0.0646, 0.2399, 0.9989], ["Ca", "8f", 0.1534, 0.4142, 0.7163], ["Si", "8f", 0.2233, 0.3699, 0.4241], ["N", "8f", 0.0584, 0.4566, 0.3727], ["N", "8f", 0.151, 0.0419, 0.6478], ["N", "8f", 0.2242, 0.0688, 0.4376]], "relaxed_in": "r²SCAN", "starting_structure": "a calculated one from the Materials Project"}, "values": {"band_gap_eV": 3.34, "gap_type": "indirect", "valence_top_at": "zone-boundary point k = (1, 0, 0)", "conduction_bottom_at": "Γ", "least_direct_gap_eV": 3.54, "least_direct_gap_at": "Γ", "band_gap_with_spin_orbit_eV": 3.34}, "ground_state": {"method": "r²SCAN", "program": "dft", "energy_above_hull_meV_per_atom": 0, "band_gap_eV": 2.67, "magnetic_order": "none"}, "notes_on_the_results": {"notes": ["Spin–orbit coupling doesn't change the gap in r²SCAN on this structure, and so is taken not to change HSE06's."]}, "run_times": {"this_property": ["HSE06 single point with band energies (26 atoms, 30 k-points, bands at 2 k-points): 3.0 min on 16 vCPUs (AMD EPYC).", "r²SCAN+SOC single point with band energies (26 atoms, 30 k-points, with a search for the band edges over many further k-points): 6.2 min on 16 vCPUs (AMD EPYC).", "Together these used 2.5 vCPU-hours.", "Of these, the runs added for a study of the band edges with spin–orbit coupling (methods run: r²SCAN+SOC) used 1.7 vCPU-hours.", "A calculation may also rest on runs that weren't added for it."]}}